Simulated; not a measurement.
{"formula": "LaBrClF", "space_group": "R3m", "property": "relaxed structure and formation energy", "method": {"name": "r²SCAN+rVV10", "program": "dft", "known_error": "On layered crystals in our tests, it missed measured formation enthalpies by 0.08 eV per atom and volumes by 1.9% on average. Its competing phases and elements may have used any of our builds. Put on one zero, their energies agreed within 0.13 meV per atom in nine of ten, but about one magnetic run in fifty ended in another state."}, "notes": ["A learned potential took the relaxation's first steps, and DFT finished it. No distortion of lower symmetry was looked for, except any that an order of spins or orbitals brings, so the crystal may be unstable against one.", "The hull is built from a list of measured and predicted phases of these elements, in the same method. Most of those were relaxed by a learned potential and then loosely by DFT, which in a few left the potential's cell as it was.", "Our list of phases has no other structure of this formula, so none was compared.", "The gap of a halide in r²SCAN+rVV10 is typically 25 to 35% too narrow, by our tests."], "values": {"formation_energy_eV_per_atom": -3.228, "energy_above_hull_meV_per_atom": 25, "cohesive_energy_eV_per_atom": 5.21, "band_gap_eV": 4.37, "gap_is_direct": false, "least_direct_gap_eV": 4.47, "density_g_per_cm3": 4.48, "volume_Å3_per_atom": 25.33, "magnetic_order": "none", "dimensions_of_bonding": 2, "is_polar": true, "nearest_neighbours_Å": {"La–F": 2.42, "Cl–F": 2.98, "La–Br": 3.13}, "neighbours": {"La": "3 F at 2.42 Å, 3 Cl at 2.98 Å and 3 Br at 3.13 Å", "Br": "3 La at 3.13 Å", "Cl": "3 F at 2.98 Å and 3 La at 2.98 Å", "F": "3 La at 2.42 Å"}, "lowest_mixture_of_other_formulas": [{"formula": "LaBrCl2", "space_group": "P2_1/m", "share_of_atoms": 0.5, "formation_energy_eV_per_atom": -2.683, "structure_is_from": "OQMD"}, {"formula": "LaBrF2", "space_group": "R-3m", "share_of_atoms": 0.5, "formation_energy_eV_per_atom": -3.822, "structure_is_from": "our own calculations"}], "energy_above_that_mixture_meV_per_atom": 25}, "structure": {"cell": {"a": 4.183, "c": 20.052}, "sites": [["La", "3a", 0, 0, 0], ["Br", "3a", 0, 0, 0.4324], ["Cl", "3a", 0, 0, 0.2462], ["F", "3a", 0, 0, 0.6664]], "relaxed_in": "r²SCAN+rVV10", "before_relaxation": {"source": "a calculated one from the Alexandria database", "space_group": "R3m", "cell": {"a": 4.214, "c": 21.889}, "sites": [["La", "3a", 0, 0, 0], ["Br", "3a", 0, 0, 0.4247], ["Cl", "3a", 0, 0, 0.2533], ["F", "3a", 0, 0, 0.6665]]}}, "notes_on_the_results": {"notes": ["Through its 3 Br, 3 Cl and 3 F, La shares faces with 6 La.", "The strongest bonds, judged by their lengths, form layers, and the shortest contact between those is Br–Cl at 3.81 Å.", "The formation energy is relative to double hcp La, solid Br₂, Cl₂ molecules and F₂ molecules.", "No moments survive from a start with parallel spins.", "The band gap is indirect, from Γ to the zone-boundary point k = (0, 0.5, 1). The least direct gap lies at a point near k = (0.05, 0.03, 0). Here k is in the reciprocal axes of the conventional cell."]}, "run_times": {"relaxation_and_ground_state": ["The learned potential PET-MAD, first guess at the structure, which DFT may not use (4 atoms): 14 s on 4 vCPUs (AMD EPYC).", "r²SCAN+rVV10 single point (4 atoms, 108 k-points, spin-polarised): 6 s on 4 vCPUs (AMD EPYC).", "r²SCAN+rVV10 relaxation, 2 runs (4 atoms): 9 s (392 k-points, 2 steps) and 10 s (108 k-points, 7 steps) on 4 vCPUs.", "r²SCAN+rVV10 single point with band energies, 4 runs (4 atoms, 108 k-points): from 5 s (bands at 15 k-points) to 14 s (bands at 68 k-points) on 4 vCPUs, summing to 37 s.", "Together these used 5.1 vCPU-minutes."]}}